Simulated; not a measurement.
{"formula": "HfZr6Zn", "space_group": "Pm-3", "property": "plasma frequency and Fermi velocity", "method": {"name": "r²SCAN", "program": "The DFT code and BoltzTraP2 26.3.1", "known_error": "In our tests on 28 metals, its plasma frequencies missed the measured ones by 13% in the median and were mostly too high, most of all in the magnets Fe and FeSn, at 1.7 and 2.6 times the measured."}, "notes": ["BoltzTraP2 interpolated the bands from 498 irreducible k-points. The sums over the Fermi surface are at 300 K, without spin–orbit coupling. The plasma frequency is Drude's, unscreened. All electrons are taken to have one mean free path λ, which isn't calculated. Correlations that make electrons heavier are left out."], "values": {"plasma_frequency_eV": 3.08, "rms_fermi_velocity_1e5_m_per_s": 2.42, "resistivity_times_mean_free_path_1e-16_ohm_m2": 13.4}, "structure": {"cell": {"a": 5.594}, "sites": [["Hf", "1a", 0, 0, 0], ["Zr", "6f", 0.2551, 0, 0.5], ["Zn", "1b", 0.5, 0.5, 0.5]], "relaxed_in": "r²SCAN", "starting_structure": "a calculated one from the Alexandria database"}, "ground_state": {"method": "r²SCAN", "program": "dft", "energy_above_hull_meV_per_atom": 117, "magnetic_order": "none"}, "notes_on_the_results": {"notes": ["On their own k-mesh, these sums have 1.36 states per eV and atom at the Fermi level."]}, "run_times": {"this_property": ["r²SCAN single point with band energies, 2 runs (8 atoms, 250 k-points): 24 s (bands at 35 k-points) and 26 s (bands at 88 k-points) on 4 vCPUs (Intel Xeon).", "r²SCAN single point with band energies, 5 runs (8 atoms, 250 k-points): from 6 s (bands at 195 k-points) to 16 s (bands at 320 k-points) on 16 vCPUs, summing to 65 s.", "BoltzTraP2, band interpolation and Boltzmann transport, 4 runs (8 atoms, 8 bands): from 3 s (195 irreducible k-points) to 5 s (498 irreducible k-points) on 4 vCPUs (AMD EPYC), summing to 16 s.", "Together these used 22 vCPU-minutes."]}}